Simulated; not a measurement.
{"formula": "Zr2InC", "space_group": "P6_3/mmc", "property": "relaxed structure and ground state", "method": {"name": "PBE0", "program": "dft", "in_general": "The crystal is relaxed with density functional theory in a plane-wave PAW code, using PBE0, a hybrid functional with a quarter of exact exchange, with spin. DFT starts from a learned potential's guess (PET-MAD or PET-OMat) where that lies near the starting structure, and from the starting structure too where the guess goes far. A few collinear magnetic orders are tried wherever a moment survives, and the relaxation keeps the starting symmetry unless such an order lowers it. All this is at 0 K, for perfectly ordered crystals, without zero-point energy, spin–orbit coupling, a Hubbard U or long-range dispersion forces. Here r²SCAN relaxes each crystal first and searches its magnetic orders. PBE0 then relaxes it again on a coarser k-mesh, and its energy is corrected to the usual mesh by the change that r²SCAN shows between the two. In HSE06, where we tested it, that leaves an error of about 2 meV per atom in an insulator, and up to 20 in a metal. Where both functionals give a crystal no moments and a gap of over 0.15 eV, and r²SCAN shows that the coarser mesh displaces its structure, that is corrected in the same way."}, "notes": ["PBE0 began from r²SCAN's result, and ran on a coarser k-mesh. Its energy is corrected to the usual mesh by the change that r²SCAN shows between the two, which in a metal leaves it uncertain by 5 to 20 meV per atom."], "values": {"volume_Å3_per_atom": 18.23, "density_g_per_cm3": 7.04, "formation_energy_eV_per_atom": -0.858, "band_gap_eV": 0.0, "magnetic_order": "none"}, "structure": {"cell": {"a": 3.347, "c": 15.034}, "sites": [["Zr", "4f", "1/3", "2/3", 0.5817], ["In", "2c", "1/3", "2/3", 0.25], ["C", "2a", 0, 0, 0]], "relaxed_in": "PBE0", "starting_structure": "a calculated one from the Materials Project", "before_relaxation": {"space_group": "P6_3/mmc", "cell": {"a": 3.363, "c": 15.034}, "sites": [["Zr", "4f", "1/3", "2/3", 0.5823], ["In", "2c", "1/3", "2/3", 0.25], ["C", "2a", 0, 0, 0]]}}, "notes_on_the_results": {"notes": ["Relaxed Zr₂InC: space group P6_3/mmc, 8 atoms in the primitive cell, 18.23 Å³ per atom, 7.04 g/cm³", "Neighbours: Zr has 3 C at 2.29 Å, 9 Zr (3 at 3.13 and 6 at 3.35 Å) and 3 In at 3.18 Å. In has 6 Zr at 3.18 Å and 6 In at 3.35 Å [anticuboctahedron]. C has 6 Zr at 2.29 Å [CZr₆ octahedron, angles 86 to 94°].", "Formation energy: −0.858 eV per atom, from hcp Zr (space group P6_3/mmc), tetragonal In (space group I4/mmm) and graphite (space group P6_3/mmc).", "Magnetism: no moments. No lower state with moments came from a search in r²SCAN.", "r²SCAN had relaxed the crystal to 18.41 Å³ per atom.", "Band gap (PBE0): none, so it is a metal."]}, "run_times": {"this_calculation": ["r²SCAN single point, 7 runs (8 atoms): from 6 s (363 k-points, light settings) to 16 s (900 k-points) on 4 vCPUs, summing to 68 s.", "r²SCAN relaxation (8 atoms, 363 k-points, 5 steps): 11 s on 4 vCPUs (AMD EPYC).", "PBE0 relaxation (8 atoms, 128 k-points, 8 steps): 3.1 min on 16 vCPUs (AMD EPYC).", "Together these used 55 vCPU-minutes."]}}